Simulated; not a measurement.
{"title": "Diffusion of B through Nb₄N₃, as an interstitial", "series": ["B in conducting nitrides, between the sites", "Light impurities in Nb₄N₃, between the sites"], "method": "Plane-wave PAW DFT in VASP 6.6.1, in a neutral periodic cell of the ideal crystal, of fixed size, with no spin–orbit coupling. The supercells have no spin, though PBEsol tested the guest's main structures for a moment. The learned potentials PET-OMat-S 1.0 and PET-MAD-S 1.6 proposed structures and shaped the optimiser's steps, and give none of the values. r²SCAN relaxed them with quicker settings: a coarse 2×2×2 k-mesh, a smearing of 0.2 eV, a cutoff of 400 eV, and softer PAW datasets, some with fewer semicore shells. Those also gave the guest's force constants, by central differences with the host held still. Its final energies are single points at 500 eV, with the recommended or harder datasets, on a 5×5×5 mesh in the coarse mesh's density (Harris's energy), extrapolated from a smearing of 0.1 eV to none. For those each structure was given any symmetry that it had within 0.1 Å, and stretched to those datasets' lattice, which was relaxed at 800 eV. r²SCAN+rVV10, PBEsol and RPBE gave single points at those structures on the coarse mesh, stretched to each one's own lattice (for r²SCAN+rVV10 only to first order, by the pressure), and take r²SCAN's correction for the mesh and its force constants. Each relaxed its own gases and elements.", "search": "Between them the potentials found 36 forms and tried 207 paths. r²SCAN's runs on those that could matter numbered 67 for single points, 1 for relaxations and 2 for searches for saddles. Each new saddle that converged was followed down to its ends. Twenty random cases were searched again, harder and from another seed but with the same potentials. They gave no path that was over 0.02 eV (1%) lower. The guest may push out a host atom that stays near, but the crystal has no other defect. In a real film, grain boundaries are often much faster than the lattice.", "definitions": "A migration barrier is the highest saddle of the lowest path found on which the guest can travel without end in those directions, over its lowest form. Directions are on the conventional cell's three axes. The diffusivity is a lone interstitial's, from harmonic transition-state theory for each hop found, summed over the crystal's network of them. It counts only the guest's own vibrations, and leaves out the host's, tunnelling, recrossing, expansion, melting and changes of phase. The theory fails where a barrier is under a few kT, and an error of 0.1 eV is 0.75 decades at 400 °C. The activation energy and D₀ are those of the tangent to ln D against 1/kT. The permeability is the interstitials' steady flux times a film's thickness, with 1 bar of each named gas on one side and no guest on the other. It assumes a dilute solution, surfaces in equilibrium with the gases, and that no compound of the guest forms, so under a reactive gas it's only a coefficient, to be scaled down to the guest's real activity. A relaxation volume is the defect's swelling of the crystal at a fixed shape: the rise in the cell's pressure times its volume, over the bulk modulus for an even scaling of the perfect crystal. A free crystal's can differ much where the crystal is anisotropic or its atoms shift under pressure, and a small one even in sign. The strain energy is roughly what the even swelling would release, and hasn't been taken off.", "known_errors": "The main method was set against measurements of B, C, N or O in compounds: 1 of its activation energies was off by 8% (0.17 eV too high). That had too few cases for a verdict. Any other quantity here is unchecked. In tests, a still finer mesh moved barriers by up to 0.04 eV (3%) in eight cases, harder datasets at 600 eV by up to 0.01 eV (1%) in six, and a self-consistent density by as much in five. The fine mesh's own correction can be 0.2 eV (about 10%), so the path that the coarse one chose may not be quite the lowest. The cell's size wasn't tested. Relaxation volumes come from the coarse mesh, and were up to 12% off for five interstitials, and probably about 20% for copper's vacancy, though one doubtful test gave 50%. A hop that seemed to lie well under the highest had only one single point, which can miss its top.", "doubts": ["Some of these results are doubtful; see the notes after them."], "host": {"name": "Nb₄N₃", "structure": "Nb₄N₃ type, which is rock salt with ordered vacancies on a quarter of the nitrogen sites", "space_group": "I4/mmm (139)", "r²SCAN lattice constants, Å": [4.394, 4.394, 8.611], "r²SCAN bulk modulus, under a uniform stretch with no relaxation, GPa": 301, "supercell": "112 sites, about 12 Å or more from their images", "formation energy, eV per atom": {"r²SCAN": -1.14, "r²SCAN+rVV10": -1.21, "PBEsol": -1.19, "RPBE": -0.85}, "r²SCAN mean Bader charges, e": {"Nb": 1.34, "N": -1.79}}, "values": {"migration barrier within the (0 0 1) plane, eV": {"static": {"r²SCAN": 4.42, "r²SCAN+rVV10": 4.48, "PBEsol": 4.73, "RPBE": 4.35}, "with zero-point energies": {"r²SCAN": 4.39, "r²SCAN+rVV10": 4.45, "PBEsol": 4.69, "RPBE": 4.32}}, "migration barrier in all three dimensions, eV": {"static": {"r²SCAN": 4.65, "r²SCAN+rVV10": 4.73, "PBEsol": 4.93, "RPBE": 4.52}, "with zero-point energies": {"r²SCAN": 4.62, "r²SCAN+rVV10": 4.69, "PBEsol": 4.9, "RPBE": 4.49}}, "agreement": "r²SCAN, r²SCAN+rVV10, PBEsol and RPBE put the lowest static barrier from 4.35 to 4.73 eV, a spread of 9% of r²SCAN's value.", "diffusivity in the fastest direction": {"direction, in r²SCAN at 400 °C": "within the (0 0 1) plane", "log₁₀ D, with D in m²/s": {"100 °C": {"r²SCAN": -64.8, "r²SCAN+rVV10": -65.6, "PBEsol": -68.9, "RPBE": -63.8}, "400 °C": {"r²SCAN": -38.2, "r²SCAN+rVV10": -38.7, "PBEsol": -40.5, "RPBE": -37.7}, "800 °C": {"r²SCAN": -25.9, "r²SCAN+rVV10": -26.2, "PBEsol": -27.3, "RPBE": -25.5}}, "activation energy at 400 °C, eV": {"r²SCAN": 4.42, "r²SCAN+rVV10": 4.48, "PBEsol": 4.72, "RPBE": 4.35}, "log₁₀ D₀ at 400 °C, with D₀ in m²/s": {"r²SCAN": -5.1, "r²SCAN+rVV10": -5.1, "PBEsol": -5.1, "RPBE": -5.1}}, "diffusivity in the slowest direction": {"direction, in r²SCAN at 400 °C": "along [0 0 1]", "log₁₀ D, with D in m²/s": {"100 °C": {"r²SCAN": -67.3, "r²SCAN+rVV10": -68.4, "PBEsol": -71.1, "RPBE": -65.6}, "400 °C": {"r²SCAN": -39.4, "r²SCAN+rVV10": -39.9, "PBEsol": -41.5, "RPBE": -38.4}, "800 °C": {"r²SCAN": -26.4, "r²SCAN+rVV10": -26.8, "PBEsol": -27.7, "RPBE": -25.8}}, "activation energy at 400 °C, eV": {"r²SCAN": 4.64, "r²SCAN+rVV10": 4.72, "PBEsol": 4.92, "RPBE": 4.52}, "log₁₀ D₀ at 400 °C, with D₀ in m²/s": {"r²SCAN": -4.6, "r²SCAN+rVV10": -4.6, "PBEsol": -4.6, "RPBE": -4.6}}, "log₁₀ of the permeability in the fastest direction, in atoms m⁻¹ s⁻¹": {"under B₂H₆ and H₂": {"100 °C": {"r²SCAN": -21.0, "r²SCAN+rVV10": -20.4, "PBEsol": -21.0, "RPBE": -19.2}, "400 °C": {"r²SCAN": 0.8, "r²SCAN+rVV10": 1.1, "PBEsol": 0.8, "RPBE": 1.8}, "800 °C": {"r²SCAN": 11.0, "r²SCAN+rVV10": 11.3, "PBEsol": 11.0, "RPBE": 11.7}}}}, "the lowest form, in r²SCAN": {"form": "The guest lies 2.07 Å from the nearest site, which is one of Nb.", "guest's nearest atoms' distances, Å": {"Nb": [2.18, 2.18, 2.25, 2.25, 2.25, 2.25]}, "guest's Bader charge, e": -1.44, "guest's Bader volume, Å³": 10.5, "quanta of the guest's vibrations, meV": [79, 79, 93], "relaxation volume, Å³": 5.4, "strain energy of the fixed cell, eV": 0.02, "atoms around the guest (x y z from it, Å)": "Nb 0.00 0.00 2.18; Nb 0.00 0.00 -2.18; Nb 2.25 0.00 0.00; Nb 0.00 -2.25 0.00; Nb 0.00 2.25 0.00; Nb -2.25 0.00 0.00; N 2.22 0.00 -2.18; N 0.00 2.22 2.18; N 0.00 -2.22 -2.18; N -2.22 0.00 2.18; N 2.22 0.00 2.18; N 0.00 -2.22 2.18; N 0.00 2.22 -2.18; N -2.22 0.00 -2.18; N 2.22 2.22 0.00; N -2.22 -2.22 0.00; N 2.22 -2.22 0.00; N -2.22 2.22 0.00"}, "the highest saddle for travel within the (0 0 1) plane, in r²SCAN": {"on a hop in which": "the guest moves 3.06 Å", "form": "The guest lies 1.48 Å from the nearest site, which is one of Nb. Site with no atom of its own within 0.7 Å: N (1.5 Å from the guest). An atom of N (4.0 Å from the guest) lies off the sites, or shares one.", "guest's nearest atoms' distances, Å": {"Nb": [2.01, 2.02, 2.38, 2.45, 2.49, 2.51]}, "guest's Bader charge, e": -1.1, "guest's Bader volume, Å³": 10.2, "quanta of the guest's vibrations across the path, meV": [62, 119], "relaxation volume, Å³": 9.6, "strain energy of the fixed cell, eV": 0.06, "atoms around the guest (x y z from it, Å)": "Nb 1.45 0.00 -1.39; Nb -1.48 0.00 1.37; Nb 1.03 1.90 0.99; Nb -1.05 -1.97 -1.01; Nb 1.04 -2.01 1.03; Nb -1.07 2.02 -1.05; N -1.19 2.28 1.09; N 1.15 -2.23 -1.23; N -1.20 -2.26 1.12; N 1.14 2.26 -1.22; Nb 1.06 -0.05 3.13; Nb 3.25 -0.01 0.99; Nb -1.11 0.01 -3.25"}, "the highest saddle for travel in all three dimensions, in r²SCAN": {"on a hop in which": "the guest moves 3.11 Å", "form": "The guest lies 1.45 Å from the nearest site, which is one of Nb. Site with no atom of its own within 0.7 Å: N (1.6 Å from the guest). An atom of N (3.7 Å from the guest) lies off the sites, or shares one.", "guest's nearest atoms' distances, Å": {"Nb": [2.0, 2.01, 2.42, 2.42, 2.5, 2.5]}, "guest's Bader charge, e": -1.1, "guest's Bader volume, Å³": 10.2, "quanta of the guest's vibrations across the path, meV": [63, 121], "relaxation volume, Å³": 10.9, "strain energy of the fixed cell, eV": 0.08, "atoms around the guest (x y z from it, Å)": "Nb 1.45 0.00 1.39; Nb -1.42 0.00 -1.42; Nb -0.98 -1.99 0.96; Nb -0.98 1.99 0.96; Nb 1.10 -1.97 -1.07; Nb 1.10 1.97 -1.07; N -1.12 -2.26 -1.17; N -1.12 2.26 -1.17; N 1.22 2.23 1.19; N 1.22 -2.23 1.19; Nb 3.22 0.00 -1.07; Nb -1.08 0.00 3.22; Nb 1.12 0.00 -3.24; Nb -3.30 0.00 1.13"}, "path": {"about": "These hops can be repeated without end, with any steps between forms that differ by under 0.35 Å, which are taken to have no barrier and aren't listed. Energies here are r²SCAN's with the quicker settings, which can be 0.1 eV or more off, over form A, which is the lowest. A form with no energy wasn't fully relaxed in DFT, and its shape may be a learned potential's.", "forms": {"A": {"energy, eV": 0.0, "form": "The guest lies 2.07 Å from the nearest site, which is one of Nb.", "guest's nearest atoms' distances, Å": {"Nb": [2.18, 2.18, 2.25, 2.25, 2.25, 2.25]}}, "B": {"energy, eV": null, "form": "The guest lies 2.06 Å from the nearest site, which is one of Nb. Site with no atom of its own within 0.7 Å: N (3.1 Å from the guest). An atom of N (5.4 Å from the guest) lies off the sites, or shares one.", "guest's nearest atoms' distances, Å": {"Nb": [2.19, 2.2, 2.21, 2.21, 2.23, 2.24]}}, "C": {"energy, eV": null, "form": "The guest is on a site of N, 0.04 Å from its centre. An atom of N (3.2 Å from the guest) lies off the sites, or shares one.", "guest's nearest atoms' distances, Å": {"Nb": [2.16, 2.17, 2.19, 2.2, 2.21, 2.21]}}}, "hops": [{"from": "A", "to": "B", "top, eV": null, "note": "No saddle was shown to join these forms. The path is a learned potential's or a straight one, which DFT checked only by single points."}, {"from": "B", "to": "C", "in which": "the guest moves 3.06 Å", "top, eV": 4.34}, {"from": "C", "to": "B", "in which": "the guest moves 3.06 Å", "top, eV": 4.34}, {"from": "B", "to": "A", "top, eV": null, "note": "No saddle was shown to join these forms. The path is a learned potential's or a straight one, which DFT checked only by single points."}]}, "notes_on_the_results": {"doubts": ["So high a barrier has many rival paths, and may be too high."]}, "run_times": ["a perfect crystal, relaxed in r²SCAN in VASP, 4 runs (1 to 12 atoms): 56 to 2,608 s each on 32 vCPUs (AMD EPYC, Intel Xeon).", "a perfect crystal, relaxed in PBEsol in VASP, 3 runs (1 to 12 atoms): 43 to 1,751 s each on 32 vCPUs (AMD EPYC, Intel Xeon).", "a perfect crystal, relaxed in RPBE in VASP, 3 runs (1 to 12 atoms): 41 to 1,654 s each on 32 vCPUs (AMD EPYC, Intel Xeon).", "a perfect crystal, relaxed in r²SCAN+rVV10 in VASP, 3 runs (1 to 12 atoms): 102 to 1,977 s each on 32 vCPUs (AMD EPYC, Intel Xeon).", "a reference gas, relaxed in r²SCAN in VASP, with its vibrations, 3 runs (2 to 8 atoms): 197 to 926 s each on 16 vCPUs (AMD EPYC).", "a reference gas, relaxed in PBEsol in VASP, with its vibrations, 3 runs (2 to 8 atoms): 131 to 347 s each on 16 vCPUs (AMD EPYC).", "a reference gas, relaxed in RPBE in VASP, with its vibrations, 3 runs (2 to 8 atoms): 90 to 338 s each on 16 vCPUs (AMD EPYC).", "a reference gas, relaxed in r²SCAN+rVV10 in VASP, with its vibrations, 3 runs (2 to 8 atoms): 550 to 2,376 s each on 16 vCPUs (AMD EPYC).", "single points in r²SCAN and r²SCAN+rVV10 in VASP, with Bader charges by critic2, and r²SCAN's levels on the fine mesh, 4 runs (112 to 113 atoms): 3,075 to 11,667 s each on 32 vCPUs (AMD EPYC, Intel Xeon).", "a PBEsol single point in VASP, on the coarse mesh, 4 runs (112 to 113 atoms): 981 to 1,359 s each on 16 vCPUs (AMD EPYC, Intel Xeon).", "a RPBE single point in VASP, on the coarse mesh, 4 runs (112 to 113 atoms): 964 to 1,264 s each on 16 vCPUs (AMD EPYC, Intel Xeon).", "a search for forms and paths with the learned potential PET-OMat-S 1.0, which only proposes structures (113 atoms): 2,688 s on 8 vCPUs (AMD EPYC).", "a search for forms and paths with the learned potential PET-MAD-S 1.6, which only proposes structures (113 atoms): 2,196 s on 8 vCPUs (AMD EPYC).", "the choice of the next runs, with any further paths from the learned potential PET-OMat-S 1.0, 7 runs: 2 to 7 s each on 4 vCPUs (AMD EPYC, Intel Xeon).", "a r²SCAN single point in VASP, to screen a proposed structure, 67 runs (113 atoms): 644 to 1,771 s each on 16 vCPUs (AMD EPYC, Intel Xeon).", "a r²SCAN relaxation in VASP, with the guest's force constants (113 atoms): 4,900 s on 32 vCPUs (AMD EPYC).", "a r²SCAN search for a saddle in VASP, with the guest's force constants and a descent to its ends, 2 runs (113 atoms): 8,805 to 12,588 s each on 32 vCPUs (AMD EPYC).", "PBEsol single points in VASP, with and without spin, 2 runs (113 atoms): 2,697 to 3,304 s each on 16 vCPUs (AMD EPYC, Intel Xeon)."]}